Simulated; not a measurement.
{"formula": "YNiC", "space_group": "P4_2/mmc", "property": "electron–phonon coupling and superconductivity", "method": {"name": "Harmonic phonons and their coupling to the electrons by linear response in r²SCAN, without spin–orbit coupling, and then the isotropic Eliashberg equations, with an assumed μ* of 0.13, the conventional value (arXiv:cond-mat/9604124), which we take at the phonons' root mean square energy", "program": "dft", "known_error": "In our tests on 39 superconductors it gave 0.3 to 5.5 times the measured transition temperature, and typically 1.3 times, on 20 its λ was typically 1.5 times the value inferred from experiment, and a few metals that hardly superconduct, or don't, got transitions of up to 12 K."}, "notes": ["The mesh of phonons stands for a supercell 13 Å wide. The electrons' smearing of 0.4 eV, with which the phonons were calculated, can hide a weak charge-density wave. For the sums over the Fermi surface, the phonons and their coupling were interpolated onto a much denser mesh.", "A transition temperature of zero means that none was found down to 0.1 K."], "caution": "Some of these results are doubtful; see the notes after them.", "structure": {"cell": {"a": 3.612, "c": 6.947}, "sites": [["Y", "2e", 0, 0, 0.25], ["Ni", "2b", 0.5, 0.5, 0], ["C", "2c", 0, 0.5, 0]], "relaxed_in": "r²SCAN", "starting_structure": "a calculated one, made by putting other elements into a structure from the Materials Project or the Crystallography Open Database and relaxing it with the learned potential PET-OMat"}, "values": {"electron_phonon_coupling_lambda": 0.12, "lambda_by_the_element_that_moves": {"Y": 0.05, "Ni": 0.04, "C": 0.02}, "three_lowest_branches_share_of_lambda_percent": 22, "most_strongly_coupled_share_of_the_zone_that_gives_half_of_lambda_percent": 36, "superconducting_temperature_K": 0.0, "superconducting_temperature_at_other_mu_star_K": {"0.10": 0, "0.16": 0}, "superconducting_temperature_anisotropic_K": 0.0, "sommerfeld_coefficient_with_phonon_enhancement_mJ_per_K2_per_mol_of_formula_units": 2.9, "states_of_both_spins_at_fermi_level_per_eV_per_atom": 0.37, "plasma_energy_eV": 3.7, "root_mean_square_fermi_speed_1e6_m_per_s": 0.46, "coupling_weighted_logarithmic_mean_phonon_energy_meV": 25, "coupling_weighted_root_mean_square_phonon_energy_meV": 38, "lambda_times_mean_square_phonon_energy_meV2": 170, "phonon_energy_below_which_half_of_lambda_lies_meV": 22, "highest_phonon_energy_meV": 110}, "ground_state": {"method": "r²SCAN", "program": "dft", "energy_above_hull_meV_per_atom": 0, "magnetic_order": "none"}, "notes_on_the_results": {"notes": ["With an eighth of the points on the mesh for the Fermi surface, λ comes out within 1%. The full mesh's density of states is within 3% of the converged one. The phonons' own mesh wasn't refined. At q = (0, 0, 0.5), q = (0.5, 0, 0), q = (0.5, 0, 0.5) and q = (0.5, 0.5, 0) in the reciprocal axes of the cell that is given, where a distortion would double the primitive cell, the phonons are merely interpolated, so an instability there could be missed."]}, "run_times": {"this_property": ["r²SCAN single point, 2 runs (6 atoms): 4 s (100 k-points) and 5 s (968 k-points) on 4 vCPUs.", "r²SCAN relaxation (6 atoms, 400 k-points, 4 steps): 7 s on 4 vCPUs (Intel Xeon Platinum 8488C).", "r²SCAN DFPT electron–phonon coupling with its ground state, Boltzmann resistivity and Eliashberg equations (6 atoms, 486 k-points, 18-point q-mesh, 9,216-point fine k- and q-mesh): 37 min on 60 vCPUs (Intel Xeon).", "Together these used 37 vCPU-hours."]}}